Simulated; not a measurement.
{"formula": "CdIn4Sb4S", "space_group": "R3m", "property": "Mössbauer parameters", "of": {"nucleus": "121Sb"}, "method": {"name": "r²SCAN+rVV10", "program": "dft", "known_error": "In our tests its isomer shifts missed 16 measured ones by 0.5 mm/s on average, and its quadrupole couplings missed 83 measured ones of various elements, three of them Sb's, by 10% in the median."}, "notes": ["The parameters are for atoms at rest. Velocities are for the γ ray of 37.13 keV. The coupling is eQVzz, for the ground level's tabulated quadrupole moment Q of −543 mb (Stone, IAEA, INDC(NDS)-0833, 2021). A site's number counts its element's sites in the structure's order.", "The isomer shift is against InSb, from the density at the nucleus by a straight line that is fitted to the measured shifts of 16 sites. In our tests that line put InSb itself at +0.47 mm/s, and not at zero. How well it ranks similar crystals hasn't been tested.", "Spin–orbit coupling is left out, which can move the gradients at and beside In and Sb. In our tests it moved some heavy elements' by next to nothing, and Bi's in Bi₂Se₃ by over half."], "caution": "The crystal's structure or ground state is in some doubt; see the notes after the results.", "structure": {"cell": {"a": 4.547, "c": 55.059}, "sites": [["Cd", "3a", 0, 0, 0], ["In", "3a", 0, 0, 0.1965], ["In", "3a", 0, 0, 0.3922], ["In", "3a", 0, 0, 0.5988], ["In", "3a", 0, 0, 0.7942], ["Sb", "3a", 0, 0, 0.1451], ["Sb", "3a", 0, 0, 0.5474], ["Sb", "3a", 0, 0, 0.7428], ["Sb", "3a", 0, 0, 0.9496], ["S", "3a", 0, 0, 0.3467]], "relaxed_in": "r²SCAN+rVV10", "starting_structure": "a calculated one, made by putting other elements into a structure from the Materials Project or the Crystallography Open Database and relaxing it with the learned potential PET-OMat"}, "values": {"sites": {"Sb1": {"isomer_shift_mm_per_s": 0.51, "quadrupole_coupling_mm_per_s": -0.08, "Vzz_1e21_V_per_m2": 0.184, "asymmetry": 0, "Vzz_axis": "along c (towards a neighbouring In)"}, "Sb2": {"isomer_shift_mm_per_s": 0.5, "quadrupole_coupling_mm_per_s": -0.04, "Vzz_1e21_V_per_m2": 0.09, "asymmetry": 0, "Vzz_axis": "along c (towards a neighbouring In)"}, "Sb3": {"isomer_shift_mm_per_s": 0.58, "quadrupole_coupling_mm_per_s": -0.1, "Vzz_1e21_V_per_m2": 0.22, "asymmetry": 0, "Vzz_axis": "along c (towards a neighbouring In)"}, "Sb4": {"isomer_shift_mm_per_s": 0.6, "quadrupole_coupling_mm_per_s": 1.0, "Vzz_1e21_V_per_m2": -2.28, "asymmetry": 0, "Vzz_axis": "along c (towards a neighbouring Cd)"}}, "mean_isomer_shift_mm_per_s": 0.55}, "ground_state": {"method": "r²SCAN+rVV10", "program": "dft", "energy_above_hull_meV_per_atom": 36, "magnetic_order": "none"}, "notes_on_the_results": {"notes": ["By Löwdin's projections, Sb1's valence shell holds 1.46 s and 3.52 p electrons, of which the p orbital along the axis of Vzz holds 1.18 electrons, and the two across it 1.17 each on average; Sb3's valence shell holds 1.46 s and 3.56 p electrons, of which the p orbital along the axis of Vzz holds 1.19 electrons, and the two across it 1.19 each on average; Sb4's valence shell holds 1.53 s and 3.73 p electrons, of which the p orbital along the axis of Vzz holds 1.38 electrons, and the two across it 1.18 each on average. These counts move charge from anions to cations, so they compare only between sites with like neighbours, and to about 0.03 electron. In our tests an imbalance of under 0.2 electron followed the gradient poorly. In a few test crystals an s electron was worth about −19 mm/s of shift, and a p electron +1.", "The remaining notes are on the crystal's structure and ground state.", "The ground state's bands, in r²SCAN+rVV10, touch or overlap only slightly, and that functional can close a real gap."]}, "run_times": {"this_property": ["r²SCAN+rVV10 single point with electric field gradients, 2 runs (10 atoms): 21 s (675 k-points) and 33 s (1,568 k-points) on 16 vCPUs (AMD EPYC).", "r²SCAN+rVV10 single point (10 atoms, 289 k-points): 25 s on 16 vCPUs (AMD EPYC).", "Together these used 21 vCPU-minutes."]}}